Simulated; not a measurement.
{"formula": "VCrMnIr", "space_group": "F-43m", "property": "relaxed structure and formation energy", "method": {"name": "r²SCAN", "program": "dft", "known_error": "On magnetic metals in our tests, it missed measured formation enthalpies by 0.08 eV per atom and volumes by 2% on average. Its competing phases and elements may have used any of our builds. Put on one zero, their energies agreed within 0.13 meV per atom in nine of ten, but about one magnetic run in fifty ended in another state."}, "notes": ["A learned potential took the relaxation's first steps, and DFT finished it. No distortion of lower symmetry was looked for, except any that an order of spins or orbitals brings, so the crystal may be unstable against one.", "The values with spin–orbit coupling rest on a further run, with no atom moved and the spins started along c. All the others leave it out.", "The hull is built from a list of measured and predicted phases of these elements, in the same method. Most of those were relaxed by a learned potential and then loosely by DFT, which in a few left the potential's cell as it was.", "In our tests the cohesive energies of 22 transition metals missed by 0.4 eV per atom on average, and a compound carries its elements' errors in proportion.", "The states at the Fermi level are averaged over about 0.1 eV.", "Our list of phases has no other structure of this formula, so none was compared.", "r²SCAN puts the magnetic metals Cr, Fe and Co too low in energy beside many of their compounds, so one that has been made can seem unstable, most of all where that element is among its competing phases. In our tests, the formation energies of CoSb, Co₂P, Zr₂Co, HfCo₂, FeGe, FeSi and Cr₃Si lay about 0.1 to 0.2 eV per atom above measured ones, but those of Pt's alloys with Cr or Fe (CrPt₃, FePt, FePt₃ and Fe₃Pt) lay about as far below.", "r²SCAN can give a metal moments that are too large, or that the real one lacks, and can choose the wrong order."], "values": {"formation_energy_eV_per_atom": -0.333, "energy_above_hull_meV_per_atom": 59, "cohesive_energy_eV_per_atom": 4.96, "band_gap_eV": 0.0, "states_at_fermi_level_per_eV_per_atom": 0.6, "unenhanced_sommerfeld_coefficient_mJ_per_K2_per_mol_of_atoms": 1.42, "density_g_per_cm3": 10.67, "volume_Å3_per_atom": 13.62, "magnetic_order": "ferrimagnetic", "kind_of_order_is_decided_in_this_method": true, "net_moment_μB_per_formula_unit": 2.92, "formation_energy_with_spin_orbit_eV_per_atom": -0.333, "band_gap_with_spin_orbit_eV": 0.0, "states_at_fermi_level_with_spin_orbit_per_eV_per_atom": 0.62, "dimensions_of_bonding": 3, "is_polar": false, "nearest_neighbours_Å": {"Cr–Mn": 2.61, "V–Cr": 2.61, "V–Ir": 2.61}, "neighbours": {"V": "4 Cr at 2.61 Å, 4 Ir at 2.61 Å and 6 Mn at 3.01 Å", "Cr": "4 V at 2.61 Å, 4 Mn at 2.61 Å and 6 Ir at 3.01 Å", "Mn": "4 Cr at 2.61 Å, 4 Ir at 2.61 Å and 6 V at 3.01 Å", "Ir": "4 V at 2.61 Å, 4 Mn at 2.61 Å and 6 Cr at 3.01 Å"}, "lowest_mixture_of_other_formulas": [{"formula": "CrMn2Ir", "space_group": "Fm-3m", "share_of_atoms": 0.5, "formation_energy_eV_per_atom": -0.352, "structure_is_by_analogy": true}, {"formula": "V3Ir", "space_group": "Pm-3n", "share_of_atoms": 0.25, "formation_energy_eV_per_atom": -0.563, "structure_is_from": "the Materials Project"}, {"formula": "VIr", "space_group": "Cmmm", "share_of_atoms": 0.125, "formation_energy_eV_per_atom": -0.605, "structure_is_from": "the Materials Project"}, {"formula": "Cr", "share_of_atoms": 0.125}], "energy_above_that_mixture_meV_per_atom": 59}, "structure": {"cell": {"a": 6.018}, "sites": [["V", "4a", 0, 0, 0], ["Cr", "4c", 0.25, 0.25, 0.25], ["Mn", "4b", 0.5, 0.5, 0.5], ["Ir", "4d", 0.75, 0.75, 0.75]], "relaxed_in": "r²SCAN", "before_relaxation": {"source": "a calculated one from the Alexandria database", "space_group": "F-43m", "cell": {"a": 5.96}, "sites": [["V", "4a", 0, 0, 0], ["Cr", "4c", 0.25, 0.25, 0.25], ["Mn", "4b", 0.5, 0.5, 0.5], ["Ir", "4d", 0.75, 0.75, 0.75]]}}, "notes_on_the_results": {"notes": ["The formation energy is relative to bcc V, antiferromagnetic bcc Cr, antiferromagnetic δ-Mn (lower in r²SCAN than its usual form) and fcc Ir."]}, "run_times": {"relaxation_and_ground_state": ["The learned potential PET-OMat, first guess at the structure, which DFT may not use (4 atoms): 7 s on 4 vCPUs (AMD EPYC).", "r²SCAN single point (4 atoms, 6×6×6 k-mesh, spin-polarised): 78 s on 4 vCPUs (Intel Xeon).", "r²SCAN relaxation (4 atoms, 9×9×9 k-mesh, spin-polarised, 5 steps): 18 s on 4 vCPUs (Intel Xeon).", "r²SCAN relaxation, 2 runs (spin-polarised): 11 s (8 atoms, 392 k-points, 9 steps) and 24 s (4 atoms, 16×16×16 k-mesh, 4 steps) on 16 vCPUs.", "r²SCAN single point, 12 runs (spin-polarised): from 7 s (4 atoms, 9×9×9 k-mesh, light settings) to 1.7 min (8 atoms, 864 k-points) on 4 vCPUs (Intel Xeon), summing to 7.2 min.", "r²SCAN single point with band energies (4 atoms, 16×16×16 k-mesh, bands at 145 k-points, spin-polarised): 65 s on 4 vCPUs (Intel Xeon).", "r²SCAN single point with density of states (4 atoms, 14×14×14 k-mesh, spin-polarised): 47 s on 4 vCPUs (Intel Xeon).", "r²SCAN+SOC single point with density of states (4 atoms, 14×14×14 k-mesh): 23 s on 16 vCPUs (AMD EPYC).", "Together these used 58 vCPU-minutes."]}}